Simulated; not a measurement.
{"formula": "Cs2CeAs2O6", "space_group": "C2/m", "property": "effective masses", "method": {"name": "r²SCAN+rVV10 without spin–orbit coupling or phonons, as the bare bands' conductivity masses, averaged over each edge's carriers at 300 K", "program": "The DFT code and BoltzTraP2 26.3.1"}, "notes": ["The layers lie in the ab plane.", "A carrier's mass is the harmonic mean over directions.", "The distance to the next band is the least at one k-point, among the states within 0.1 eV of the edge.", "Values are capped at 50 mₑ. A heavier mass is only rough, and the interpolation's noise can make it far too light.", "Coordinates of k are in the reciprocal axes of the conventional cell.", "The remaining notes are on the crystal's structure and ground state.", "The gap in r²SCAN+rVV10 is typically 20 to 30% too narrow, by our tests."], "caution": "Some of these results are doubtful; see the notes after them.", "values": {"electron_mass_mₑ": "over 50", "electron_masses_by_direction_mₑ": {"at 10° from the normal to the ab plane": "over 50", "at 10° from a": "over 50", "along b": "over 50"}, "electron_mass_within_layers_mₑ": "over 50", "electron_density_of_states_mass_mₑ": 47, "effective_density_of_conduction_states_at_300_K_per_cm3": 8e+21, "conduction_bottom_at": "zone-boundary point k = (0.5, 0.5, 0)", "distance_to_the_next_conduction_band_eV": 0.16, "hole_mass_mₑ": 2.0, "hole_masses_by_direction_mₑ": {"at 4° from c": 1.3, "along b": 2.6, "at 4° from the normal to the bc plane": 2.8}, "hole_mass_within_layers_mₑ": 2.3, "hole_density_of_states_mass_mₑ": 3.3, "effective_density_of_valence_states_at_300_K_per_cm3": 1.5e+20, "valence_top_at": "zone-boundary point k = (1, 0, −1)", "distance_to_the_next_valence_band_eV": 0.45}, "structure": {"cell": {"a": 10.564, "b": 6.07, "c": 8.941, "beta": 127.65}, "sites": [["Cs", "4i", 0.2091, 0, 0.7548], ["Ce", "2a", 0, 0, 0], ["As", "4i", 0.4774, 0, 0.2785], ["O", "4i", 0.269, 0, 0.1614], ["O", "8j", 0.004, 0.2737, 0.8324]], "relaxed_in": "r²SCAN+rVV10", "starting_structure": "a calculated one from the Alexandria database"}, "ground_state": {"method": "r²SCAN+rVV10", "program": "dft", "energy_above_hull_meV_per_atom": 55, "magnetic_order": "none"}, "notes_on_the_results": {"notes": ["The conduction band comes within 0.02 eV of its bottom at the zone-boundary point k = (1, 0, −1) too.", "Electrons, whose edge lies at the zone-boundary point k = (0.5, 0.5, 0): 3500 mₑ at 10° from the normal to the ab plane, 5300 at 10° from a and 5600 along b, with a harmonic mean of 4600. Within the layers the mass runs from 5300 mₑ along a to 5600 along b, with a harmonic mean of 5400. Their band comes within 0.02 eV of that edge at the zone-boundary point k = (1, 0, −1), where the gap counts as direct. Their density-of-states mass, with all bands and valleys, is 46.7 mₑ. At the edge's own wavevector, the next band lies 0.17 eV higher. Among the states within 0.1 eV of the edge, that vertical distance falls to about 0.16 eV.", "The gap of these bands, 1.33 eV, is well under HSE06's with spin–orbit coupling, 2.43, so their edges may be other states than the real ones, or have other shapes.", "The conduction band may be cerium's 4f, which r²SCAN misplaces."], "on_the_method": {"known_error": "We have no test on bands as narrow as its electrons', whose masses depend strongly on the functional, and whose real carriers often hop as small polarons."}}, "run_times": {"this_property": ["r²SCAN+rVV10 single point with band energies, 5 runs (11 atoms, 48 k-points): from 5 s (bands at 72 k-points) to 21 s (bands at 320 k-points) on 16 vCPUs, summing to 78 s.", "r²SCAN+rVV10 single point with band energies (11 atoms, 48 k-points, bands at 1 k-point): 12 s on 4 vCPUs (Intel Xeon).", "BoltzTraP2, band interpolation and Boltzmann transport (11 atoms, 9 bands, 591 irreducible k-points): 10 s on 4 vCPUs (AMD EPYC).", "Together these used 22 vCPU-minutes."]}}